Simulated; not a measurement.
{"formula": "LaBi2O4Te", "space_group": "P4/mmm", "property": "relaxed structure and formation energy", "method": {"name": "r²SCAN", "program": "dft", "known_error": "On oxides and halides in our tests, it missed measured formation enthalpies by 0.07 eV per atom and volumes by 1% on average. Its competing phases and elements may have used any of our builds. Put on one zero, their energies agreed within 0.13 meV per atom in nine of ten, but about one magnetic run in fifty ended in another state."}, "notes": ["A learned potential took the relaxation's first steps, and DFT finished it. No distortion of lower symmetry was looked for, except any that an order of spins or orbitals brings, so the crystal may be unstable against one.", "The values with spin–orbit coupling rest on a further run, with no atom moved. All the others leave it out. In our tests on four compounds of Pb, formation energies lay 0.12 eV per atom below measured enthalpies on average without the coupling, and 0.03 below with it.", "The hull is built from a list of measured and predicted phases of these elements, in the same method. Most of those were relaxed by a learned potential and then loosely by DFT, which in a few left the potential's cell as it was.", "Without spin–orbit coupling, which lowers free atoms of Tl, Pb, Bi and Po, the cohesive energy is too high.", "The states at the Fermi level are averaged over about 0.1 eV.", "The formation energy is relative to double hcp La, rhombohedral Bi, O₂ molecules and trigonal Te.", "Our list of phases has no other structure of this formula, so none was compared."], "values": {"formation_energy_eV_per_atom": -1.872, "energy_above_hull_meV_per_atom": 37, "cohesive_energy_eV_per_atom": 4.64, "band_gap_eV": 0.0, "states_at_fermi_level_per_eV_per_atom": 0.14, "unenhanced_sommerfeld_coefficient_mJ_per_K2_per_mol_of_atoms": 0.32, "density_g_per_cm3": 7.74, "volume_Å3_per_atom": 20.06, "magnetic_order": "none", "formation_energy_with_spin_orbit_eV_per_atom": -1.768, "band_gap_with_spin_orbit_eV": 0.0, "states_at_fermi_level_with_spin_orbit_per_eV_per_atom": 0.14, "dimensions_of_bonding": 3, "is_polar": false, "nearest_neighbours_Å": {"Bi–O": 2.24, "La–O": 2.49, "Bi–Te": 3.79}, "neighbours": {"La": "8 O at 2.49 Å [LaO₈ cube]", "Bi": "4 O at 2.24 Å and 4 Te at 3.79 Å", "O": "2 Bi at 2.24 Å (123° apart) and 2 La at 2.49 Å", "Te": "8 Bi at 3.79 Å"}, "shortest_distances_of_other_pairs_Å": {"La–Bi": 3.81, "La–La": 3.95, "Bi–Bi": 3.95}, "lowest_mixture_of_other_formulas": [{"formula": "La3Bi5O12", "space_group": "I-43m", "share_of_atoms": 0.673, "formation_energy_eV_per_atom": -2.251, "structure_is_by_analogy": true}, {"formula": "Bi2Te3", "space_group": "R-3m", "share_of_atoms": 0.18, "formation_energy_eV_per_atom": -0.271, "structure_is_from": "the Materials Project"}, {"formula": "La2TeO6", "space_group": "P2_12_12_1", "share_of_atoms": 0.108, "formation_energy_eV_per_atom": -2.741, "structure_is_from": "the Materials Project"}, {"formula": "Bi2O2(TeO3)", "space_group": "Aem2", "share_of_atoms": 0.038, "formation_energy_eV_per_atom": -1.27, "structure_is_from": "the Materials Project"}], "energy_above_that_mixture_meV_per_atom": 37}, "structure": {"cell": {"a": 3.946, "c": 10.306}, "sites": [["La", "1a", 0, 0, 0], ["Bi", "2h", 0.5, 0.5, 0.2517], ["O", "4i", 0, 0.5, 0.1479], ["Te", "1b", 0, 0, 0.5]], "relaxed_in": "r²SCAN", "before_relaxation": {"source": "a calculated one from the Alexandria database", "space_group": "P4/mmm", "cell": {"a": 3.982, "c": 10.279}, "sites": [["La", "1a", 0, 0, 0], ["Bi", "2h", 0.5, 0.5, 0.2537], ["O", "4i", 0, 0.5, 0.1478], ["Te", "1b", 0, 0, 0.5]]}}, "notes_on_the_results": {"notes": ["Through its 8 O, La shares edges with 4 La and 8 Bi. Through its 4 O and 4 Te, Bi shares faces with 5 Bi, edges with 4 La and 4 Bi, and corners with 8 Bi.", "No lower state came from starting with parallel or opposed spins."]}, "run_times": {"relaxation_and_ground_state": ["The learned potential PET-MAD, first guess at the structure, which DFT may not use (8 atoms): 11 s on 4 vCPUs (Intel Xeon).", "r²SCAN single point, 8 runs: from 7 s (8 atoms, 128 k-points, light settings) to 18 s (16 atoms, 64 k-points, spin-polarised, light settings) on 4 vCPUs (AMD EPYC), summing to 92 s.", "r²SCAN relaxation (8 atoms, 256 k-points, 7 steps): 23 s on 4 vCPUs (AMD EPYC).", "r²SCAN relaxation (8 atoms, 588 k-points, 5 steps): 13 s on 16 vCPUs (AMD EPYC).", "r²SCAN single point with band energies (8 atoms, 294 k-points, bands at 149 k-points): 13 s on 4 vCPUs (AMD EPYC).", "r²SCAN single point with density of states (8 atoms, 128 k-points, 1,024-point k-mesh for the density of states): 15 s on 4 vCPUs (AMD EPYC).", "r²SCAN+SOC single point with density of states (8 atoms, 128 k-points, 1,024-point k-mesh for the density of states): 18 s on 16 vCPUs (AMD EPYC).", "Together these used 19 vCPU-minutes."]}}